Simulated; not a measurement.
{"formula": "Ti2W", "space_group": "P2_1/m", "property": "electric field gradients and quadrupole couplings", "method": {"name": "r²SCAN", "program": "dft", "known_error": "In our tests on 74 crystals, none a known magnet or with a U, 83 quadrupole couplings lay typically 10% from the measured ones, but small ones can be far off, and in four salts with nearly degenerate d orbitals Fe's Mössbauer splittings were mostly 1.6 to 3 times too large."}, "notes": ["The gradients are for atoms at rest. Vzz is the tensor's principal value of largest size. A coupling is the size of eQVzz/h, for the isotope's tabulated quadrupole moment Q (Stone, IAEA, INDC(NDS)-0833, 2021). A site's number counts its element's sites in the structure's order.", "Spin–orbit coupling is left out, which can move the gradients at and beside W. In our tests it moved some heavy elements' by next to nothing, and Bi's in Bi₂Se₃ by over half.", "We haven't compared a gradient at W1, W2, W3 and W4 with measurement, so the known error doesn't cover it.", "The gradients are those of the magnetic state, whose order, uneven filling of the orbitals or slight distortion can give a site a gradient or an asymmetry that the structure's symmetry forbids. Where it makes a site's atoms differ, the largest is given. An NQR line leaves out the hyperfine field of that order, which would split it.", "The remaining notes are on the crystal's structure and ground state.", "r²SCAN can give a metal moments that are too large, or that the real one lacks, and can choose the wrong order."], "caution": "Some of these results are doubtful; see the notes after them.", "structure": {"cell": {"a": 8.394, "b": 4.495, "c": 11.184, "beta": 110.16}, "sites": [["Ti", "2e", 0.0631, 0.25, 0.3412], ["Ti", "2e", 0.0899, 0.25, 0.5965], ["Ti", "2e", 0.0949, 0.25, 0.8497], ["Ti", "2e", 0.0998, 0.25, 0.1139], ["Ti", "2e", 0.4055, 0.25, 0.516], ["Ti", "2e", 0.4302, 0.25, 0.0302], ["Ti", "2e", 0.7424, 0.25, 0.6856], ["Ti", "2e", 0.7518, 0.25, 0.9475], ["W", "2e", 0.4252, 0.25, 0.2757], ["W", "2e", 0.4229, 0.25, 0.7728], ["W", "2e", 0.7441, 0.25, 0.1934], ["W", "2e", 0.7459, 0.25, 0.4354]], "relaxed_in": "r²SCAN", "starting_structure": "a calculated one from the Open Quantum Materials Database"}, "values": {"sites": {"Ti1": {"Vzz_1e21_V_per_m2": -2.4, "asymmetry": 0.05, "Vzz_axis": "along its bonds to Ti and W", "isotope": "49Ti", "quadrupole_coupling_size_MHz": 14.3, "highest_NQR_line_MHz": 3.06}, "Ti2": {"Vzz_1e21_V_per_m2": 2.0, "asymmetry": 0.45, "Vzz_axis": "at 62° to its shortest bond (to W)", "isotope": "49Ti", "quadrupole_coupling_size_MHz": 11.9, "highest_NQR_line_MHz": 2.51}, "Ti3": {"Vzz_1e21_V_per_m2": -1.64, "asymmetry": 0.05, "Vzz_axis": "along b", "isotope": "49Ti", "quadrupole_coupling_size_MHz": 9.81, "highest_NQR_line_MHz": 2.1}, "Ti4": {"Vzz_1e21_V_per_m2": 1.14, "asymmetry": 0.95, "Vzz_axis": "along b", "isotope": "49Ti", "quadrupole_coupling_size_MHz": 6.79, "highest_NQR_line_MHz": 1.31}, "Ti5": {"Vzz_1e21_V_per_m2": 1.69, "asymmetry": 0.79, "Vzz_axis": "at 64° to its shortest bond (to W)", "isotope": "49Ti", "quadrupole_coupling_size_MHz": 10.1, "highest_NQR_line_MHz": 2.02}, "Ti6": {"Vzz_1e21_V_per_m2": -3.09, "asymmetry": 0.3, "Vzz_axis": "at 52° to its shortest bond (to W)", "isotope": "49Ti", "quadrupole_coupling_size_MHz": 18.5, "highest_NQR_line_MHz": 3.92}, "Ti7": {"Vzz_1e21_V_per_m2": -1.24, "asymmetry": 0.45, "Vzz_axis": "along b", "isotope": "49Ti", "quadrupole_coupling_size_MHz": 7.4, "highest_NQR_line_MHz": 1.55}, "Ti8": {"Vzz_1e21_V_per_m2": -2.09, "asymmetry": 0.73, "Vzz_axis": "at 28° to its shortest bond (to W)", "isotope": "49Ti", "quadrupole_coupling_size_MHz": 12.5, "highest_NQR_line_MHz": 2.52}, "W1": {"Vzz_1e21_V_per_m2": 8.97, "asymmetry": 0.39}, "W2": {"Vzz_1e21_V_per_m2": 11.3, "asymmetry": 0.84}, "W3": {"Vzz_1e21_V_per_m2": 12.5, "asymmetry": 0.14}, "W4": {"Vzz_1e21_V_per_m2": 7.25, "asymmetry": 0.29}}}, "ground_state": {"method": "r²SCAN", "program": "dft", "energy_above_hull_meV_per_atom": 77, "magnetic_order": "ferromagnetic", "kind_of_order_is_decided_in_this_method": false}, "notes_on_the_results": {"notes": ["At W1, W2, W3 and W4, a coarser mesh of k-points may change the gradient by up to a quarter, or by 0.04 × 10²¹ V/m² where it is small.", "Where the asymmetry is near 1, Vzz's sign and axis say little.", "The remaining notes are on the crystal's structure and ground state.", "Another structure of this formula, one from Alexandria in space group P-3m1, lies 31 meV per atom below the crystal.", "The magnetic order is undecided, since the lowest states are too close to rank with confidence."]}, "run_times": {"this_property": ["r²SCAN single point with electric field gradients, 2 runs (24 atoms, spin-polarised): 3.5 min (240 k-points) and 6.7 min (486 k-points) on 16 vCPUs (Intel Xeon)."]}}